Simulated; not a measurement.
{"formula": "KTcCl3", "space_group": "C2/c", "property": "electronic permittivity and Born charges", "method": {"name": "HSE06 perturbation theory, with the ions held, on the structure from r²SCAN+rVV10", "program": "dft", "known_error": "In our tests of HSE06 on 19 crystals without moments, the electronic permittivity was typically 2% from the measured one, and at worst 35% too low."}, "notes": ["The indices and the reflectance, at normal incidence, hold well below the gap and above the vibrations, and the polarisability is by Clausius and Mossotti's relation. A single permittivity is a mean over directions, and the single index and the reflectance follow from the mean electronic permittivity. The principal indices are listed lowest first, and the birefringence is their spread.", "Tensors have x along a and y in the plane of a and b, and a Born tensor is that of the atom at its site's listed position, with a row for each direction of the field. An element's sites are numbered in the structure's order.", "The structure's stability wasn't tested in HSE06.", "The remaining notes are on the crystal's structure and ground state.", "The gap of a halide in r²SCAN+rVV10 is typically 25 to 35% too narrow, by our tests."], "structure": {"cell": {"a": 8.258, "b": 13.81, "c": 8.631, "beta": 93.27}, "sites": [["K", "8f", 0.0433, 0.1658, 0.4901], ["Tc", "8f", 0.0921, 0.4498, 0.1761], ["Cl", "8f", 0.053, 0.3916, 0.5578], ["Cl", "8f", 0.1837, 0.0169, 0.1711], ["Cl", "8f", 0.221, 0.2938, 0.2082]], "relaxed_in": "r²SCAN+rVV10", "starting_structure": "a calculated one from the Materials Project"}, "values": {"electronic_permittivity": 3.33, "refractive_index": 1.83, "principal_refractive_indices": [1.782, 1.807, 1.886], "birefringence": 0.104, "reflectance_below_the_gap": 0.085, "electronic_polarisability_Å3_per_formula_unit": 12.8, "electronic_permittivity_tensor": [[3.28, 0, 0.05], [0, 3.18, 0], [0.05, 0, 3.55]], "born_charges_e": [{"site": "K", "mean": 1.31, "tensor": [[1.37, -0.07, 0.09], [-0.08, 1.37, -0.15], [0.07, -0.04, 1.17]]}, {"site": "Tc", "mean": 1.32, "tensor": [[1.05, -0.09, 0.57], [-0.15, 1.41, -0.1], [0.62, -0.2, 1.49]]}, {"site": "Cl1", "mean": -0.73, "tensor": [[-0.28, 0.11, -0.17], [0.07, -0.85, -0.16], [-0.36, -0.31, -1.05]]}, {"site": "Cl2", "mean": -0.99, "tensor": [[-1.29, 0.43, -0.43], [0.26, -0.67, 0.19], [-0.32, 0.18, -1.0]]}, {"site": "Cl3", "mean": -0.91, "tensor": [[-0.84, 0.48, -0.06], [0.35, -1.26, 0.13], [-0.02, 0.04, -0.62]]}]}, "ground_state": {"method": "r²SCAN+rVV10", "program": "dft", "energy_above_hull_meV_per_atom": 57, "magnetic_order": "none"}, "notes_on_the_results": {"notes": ["The remaining notes are on the crystal's structure and ground state.", "The crystal's relaxation began in space group Cc with 20 atoms in the primitive cell, and ended within 0.03 Å of the higher symmetry of space group C2/c."]}, "run_times": {"this_property": ["HSE06 single point (20 atoms, 12 k-points): 52 s on 16 vCPUs (Intel Xeon).", "HSE06 DFPT permittivity and Born charges with their ground state (20 atoms, 12 k-points, further k-points of its own for the field's response): 2.2 min on 32 vCPUs (Intel Xeon).", "Together these used 83 vCPU-minutes."]}}